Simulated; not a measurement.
{"formula": "Ba2CrMoO6", "space_group": "I4/mmm", "property": "magnetic ground state among collinear orders", "method": {"name": "r²SCAN+U (U = 1 eV on Cr and 2.7 eV on Mo)", "program": "dft", "known_error": "On oxides and halides with a U in our tests, it told rightly whether a magnet has a net moment or is an antiferromagnet in 158 of 184, missed measured ordered moments by 0.3 μB on average, and gave an order to 10 of 11 that really have none. Its competing phases and elements may have used one too. Put on one zero, their energies agreed within 0.13 meV per atom in nine of ten, but about one magnetic run in fifty ended in another state."}, "notes": ["The moments are spins alone, and a site's is that within a sphere whose radius is about 0.4 of its atom's shortest bond. That holds only a third to three quarters of a 4d or 5d ion's spin.", "A label such as O1 counts that element's sites, in the structure's order.", "The gap in r²SCAN+U may be too narrow, but a U on Mo or W can also open a gap in a crystal that is really a metal."], "caution": "Some of these results are doubtful; see the notes after them.", "values": {"magnetic_order": "antiferromagnetic", "kind_of_order_is_decided_in_this_method": true, "net_moment_μB_per_formula_unit": 0.0, "site_moments_μB": {"Cr": [2.38, -2.38], "Mo": [0.52, -0.52], "O1": [0.05, -0.05], "O2": [0.03, -0.03]}, "list_of_orders": [{"order": "the ground state's order (spins opposed in none of the Cr–Mo pairs at 3.94 Å and all at 4.05 Å)", "energy_meV_per_magnetic_atom": -72}, {"order": "Cr opposed to Mo (spins opposed in all of the Cr–Mo pairs at 3.94 Å and all at 4.05 Å)", "energy_meV_per_magnetic_atom": -49}, {"order": "spins opposed in none of the Cr–Mo pairs at 3.94 Å and half at 4.05 Å", "energy_meV_per_magnetic_atom": -43}, {"order": "spins opposed in half of the Cr–Mo pairs at 3.94 Å and half at 4.05 Å", "energy_meV_per_magnetic_atom": -38}, {"order": "parallel spins", "energy_meV_per_magnetic_atom": 0}]}, "structure": {"cell": {"a": 5.722, "c": 7.873}, "sites": [["Ba", "4d", 0, 0.5, 0.25], ["Cr", "2a", 0, 0, 0], ["Mo", "2b", 0, 0, 0.5], ["O", "4e", 0, 0, 0.2566], ["O", "8h", 0.2494, 0.2494, 0]], "relaxed_in": "r²SCAN+U (U = 1 eV on Cr and 2.7 eV on Mo)", "starting_structure": "a calculated one from the Materials Project"}, "ground_state": {"method": "r²SCAN+U", "program": "dft", "energy_above_hull_meV_per_atom": 14}, "notes_on_the_results": {"notes": ["By their coarse meshes of k-points, the list's energies can be several meV off.", "Spins are parallel out to 3.94 Å, and opposed in all of the Cr–Mo pairs at 4.05 Å and in all of the Cr–Cr pairs at 5.64 Å. The spins form alternating (100) layers, 2.9 Å apart. The pairs that O bridges at over 140° are Cr–O–Mo at 3.94 Å (180°), all parallel; and Cr–O–Mo at 4.05 Å (180°), all opposed.", "This is the lowest state found from eight collinear starts. The list's distances and energies, per Cr or Mo atom, are from rougher runs with fewer k-points, on the structure relaxed from parallel spins. With the two compared states relaxed and with the full k-points, this state lies 73 meV per Cr or Mo atom below parallel spins. The list leaves out further states, from −35 up.", "The electrons with a U may settle in several states, and this is the lowest that a search found in this cell."]}}